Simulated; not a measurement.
{"formula": "BaLuAgTeS2", "space_group": "P2_1/m", "property": "Bader charges", "method": {"name": "r²SCAN+rVV10, with Bader's analysis of the density", "program": "our DFT code", "known_error": "In our tests on over 100 crystals, our DFT code's and VASP's mean charges of an element differed by 0.01 e in the median, and by about 0.3 e at most, in perchlorates, where our DFT code's match a calculation with all the electrons."}, "notes": ["Sites are numbered by element in the order of the structure's list, and are given only where an element's atoms differ by 0.05 e or more.", "A Bader charge is not an oxidation state: in a salt it's usually smaller, and in an alloy it also counts how the atoms share the space.", "Our own script averages the atoms' charges, and gives any maximum of the density on a bond between two like atoms of a non-metal or metalloid to those atoms.", "The values leave out spin–orbit coupling.", "The remaining notes are on the crystal's structure and ground state.", "r²SCAN+rVV10 puts Cu's and Ag's filled d levels too high, so such a compound's gap is typically 0.6 to 1.1 eV too narrow, and can close."], "structure": {"cell": {"a": 8.152, "b": 4.127, "c": 9.617, "beta": 105.89}, "sites": [["Ag", "2e", 0.0828, 0.25, 0.0937], ["Ba", "2e", 0.2044, 0.25, 0.7288], ["Lu", "2e", 0.6727, 0.25, 0.6461], ["Te", "2e", 0.7104, 0.25, 0.9676], ["S", "2e", 0.1119, 0.25, 0.3679], ["S", "2e", 0.5517, 0.25, 0.3631]], "relaxed_in": "r²SCAN+rVV10", "starting_structure": "a calculated one from the Open Quantum Materials Database"}, "values": {"mean_charges_e": {"Ag": 0.07, "Ba": 1.45, "Lu": 1.95, "Te": -0.8, "S": -1.34}, "charges_of_unlike_sites_e": {"S1": -1.3, "S2": -1.37}, "mean_basin_volumes_Å3": {"Ag": 19.8, "Ba": 26.2, "Lu": 14.2, "Te": 37.3, "S": 29.0}}, "ground_state": {"method": "r²SCAN+rVV10", "program": "our DFT code", "energy_above_hull_meV_per_atom": 33, "magnetic_order": "none"}, "run_times": {"this_property": ["Our DFT code, r²SCAN+rVV10 single point with Bader charges (12 atoms, 120 k-points): 22 s on 16 vCPUs (Intel Xeon)."]}}